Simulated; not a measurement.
{"formula": "Hf5AgSn3", "space_group": "P6_3/mcm", "property": "Mössbauer parameters", "of": {"nucleus": "119Sn"}, "method": {"name": "r²SCAN", "program": "dft", "known_error": "In our tests its isomer shifts missed 27 measured ones by 0.12 mm/s on average, and its splittings were typically a quarter off, and too large for tin(II)."}, "notes": ["The parameters are for atoms at rest. Velocities are for the γ ray of 23.87 keV. The splitting has the sign of eQVzz, for the excited level's tabulated quadrupole moment Q of −132 mb (Stone, IAEA, INDC(NDS)-0833, 2021).", "The isomer shift is against CaSnO₃ or SnO₂, from the density at the nucleus by a straight line that is fitted to the measured shifts of 27 sites. How well it ranks similar crystals hasn't been tested.", "Spin–orbit coupling is left out, which can move the gradients at and beside Hf and Sn. In our tests it moved some heavy elements' by next to nothing, and Bi's in Bi₂Se₃ by over half."], "values": {"sites": {"Sn": {"isomer_shift_mm_per_s": 1.61, "quadrupole_splitting_mm_per_s": -0.41, "Vzz_1e21_V_per_m2": 4.86, "asymmetry": 0.41, "Vzz_axis": "along c"}}}, "structure": {"cell": {"a": 8.632, "c": 5.859}, "sites": [["Hf", "4d", "1/3", "2/3", 0], ["Hf", "6g", 0.2846, 0, 0.25], ["Ag", "2b", 0, 0, 0], ["Sn", "6g", 0.6225, 0, 0.25]], "relaxed_in": "r²SCAN", "starting_structure": "a calculated one from the Materials Cloud three-dimensional crystals database, as copied in the data set Massive Atomic Diversity"}, "ground_state": {"method": "r²SCAN", "program": "dft", "energy_above_hull_meV_per_atom": 28, "magnetic_order": "none"}, "notes_on_the_results": {"notes": ["By Löwdin's projections, Sn's valence shell holds 1.28 s and 3.14 p electrons, of which the p orbital along the axis of Vzz holds 1.01 electrons, and the two across it 1.07 each on average. These counts move charge from anions to cations, so they compare only between sites with like neighbours, and to about 0.03 electron. In our tests an imbalance of under 0.2 electron followed the gradient poorly. In a few test crystals an s electron was worth about +3.6 mm/s of shift, and a p electron −0.4."]}, "run_times": {"this_property": ["r²SCAN single point with electric field gradients, 2 runs (18 atoms): 26 s (324 k-points) and 31 s (704 k-points) on 16 vCPUs (AMD EPYC).", "r²SCAN single point (18 atoms, 324 k-points): 39 s on 16 vCPUs (AMD EPYC).", "Together these used 26 vCPU-minutes."]}}